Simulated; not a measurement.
{"formula": "MgF2", "space_group": "P4_2/mnm", "property": "relaxed structure and ground state", "method": {"name": "LDA", "program": "dft", "in_general": "The crystal is relaxed with density functional theory in a plane-wave PAW code, using LDA, the local density approximation, with spin. DFT starts from a learned potential's guess (PET-MAD or PET-OMat) where that lies near the starting structure, and from the starting structure too where the guess goes far. A few collinear magnetic orders are tried wherever a moment survives, and the relaxation keeps the starting symmetry unless such an order lowers it. All this is at 0 K, for perfectly ordered crystals, without zero-point energy, spin–orbit coupling, a Hubbard U or long-range dispersion forces.", "caveats": ["Its PAW files were made for PBE, and in tests two programs' LDA formation energies typically differed by 0.01 eV per atom, and by 0.02 in oxides."]}, "values": {"volume_Å3_per_atom": 10.42, "density_g_per_cm3": 3.31, "formation_energy_eV_per_atom": -3.781, "band_gap_eV": 7.09, "least_direct_gap_eV": 7.09, "magnetic_order": "none"}, "structure": {"cell": {"a": 4.555, "c": 3.012}, "sites": [["Mg", "2a", 0, 0, 0], ["F", "4f", 0.303, 0.303, 0]], "relaxed_in": "LDA", "starting_structure": "a measured one from the Crystallography Open Database", "before_relaxation": {"space_group": "P4_2/mnm", "cell": {"a": 4.625, "c": 3.052}, "sites": [["Mg", "2a", 0, 0, 0], ["F", "4f", 0.303, 0.303, 0]]}}, "measured": ["Measured at an unlisted temperature: a = 4.625 Å and c = 3.052 Å (Baur, Acta Crystallographica, 1956; COD 9007434). The relaxed volume is 4.3% smaller. In the measured cell, the relaxed fractional coordinates put every atom within 0.01 Å of its measured place."], "notes_on_the_results": {"notes": ["Relaxed MgF₂: space group P4_2/mnm, 6 atoms in the primitive cell, 10.42 Å³ per atom, 3.31 g/cm³", "Neighbours: Mg has 6 F (2 at 1.95 and 4 at 1.97 Å) [MgF₆ octahedron, angles 80 to 100°]. F has 3 Mg (1 at 1.95 and 2 at 1.97 Å). The shortest Mg–Mg distance is 3.01 Å.", "Formation energy: −3.781 eV per atom, from hcp Mg (space group P6_3/mmc) and F₂ molecules.", "Magnetism: no moments survive from a start with parallel spins.", "Band gap (LDA): 7.09 eV, direct, at Γ."]}, "run_times": {"this_calculation": ["LDA single point, 2 runs (6 atoms): 1 s (588 k-points) and 2 s (144 k-points, spin-polarised) on 4 vCPUs (Intel Xeon).", "LDA relaxation (6 atoms, 144 k-points, 4 steps): 3 s on 4 vCPUs (Intel Xeon).", "LDA single point with band energies, 2 runs (6 atoms, 144 k-points): 1 s (bands at 3 k-points) and 2 s (bands at 106 k-points) on 4 vCPUs (Intel Xeon).", "Together these used 36 vCPU-seconds."]}}